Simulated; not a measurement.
{"formula": "BaLaON", "space_group": "R3m", "property": "effective masses", "method": {"name": "r²SCAN without spin–orbit coupling or phonons, as the bare bands' conductivity masses, averaged over each edge's carriers at 300 K", "program": "The DFT code and BoltzTraP2 26.3.1", "known_error": "In our tests against HSE06 with spin–orbit coupling, r²SCAN's mean masses were 8% off for the electrons of 12 semiconductors and 13% off for the holes of nine, which were mostly too light."}, "notes": ["A carrier's mass is the harmonic mean over directions.", "The distance to the next band is the least at one k-point, among the states within 0.1 eV of the edge.", "Coordinates of k are in the reciprocal axes of the conventional cell.", "The remaining notes are on the crystal's structure and ground state.", "The gap in r²SCAN is typically 20 to 30% too narrow, by our tests."], "structure": {"cell": {"a": 3.808, "c": 19.06}, "sites": [["Ba", "3a", 0, 0, 0], ["La", "3a", 0, 0, 0.4983], ["O", "3a", 0, 0, 0.2483], ["N", "3a", 0, 0, 0.7696]], "relaxed_in": "r²SCAN", "starting_structure": "a calculated one from the Alexandria database"}, "values": {"electron_mass_mₑ": 0.66, "electron_masses_by_direction_mₑ": {"in the ab plane": 0.65, "along c": 0.66}, "electron_density_of_states_mass_mₑ": 1.6, "effective_density_of_conduction_states_at_300_K_per_cm3": 4.9e+19, "conduction_bottom_at": "zone-boundary point k = (0, 0.5, 1)", "distance_to_the_next_conduction_band_eV": 2.8, "hole_mass_mₑ": 1.2, "hole_masses_by_direction_mₑ": {"in the ab plane": 1.1, "along c": 1.6}, "hole_density_of_states_mass_mₑ": 4.4, "effective_density_of_valence_states_at_300_K_per_cm3": 2.3e+20, "valence_top_at": "zone-boundary point k = (0, 0.5, 1)", "distance_to_the_next_valence_band_eV": 0.1}, "ground_state": {"method": "r²SCAN", "program": "dft", "energy_above_hull_meV_per_atom": 45, "magnetic_order": "none"}, "run_times": {"this_property": ["r²SCAN single point with band energies, 5 runs (4 atoms, 108 k-points): from 9 s (bands at 98 k-points) to 13 s (bands at 320 k-points) on 4 vCPUs (Intel Xeon), summing to 55 s.", "BoltzTraP2, band interpolation and Boltzmann transport (4 atoms, 3 bands, 614 irreducible k-points): 9 s on 4 vCPUs (Intel Xeon).", "Together these used 4.3 vCPU-minutes."]}}